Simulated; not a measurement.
{"formula": "Y2PdAg", "space_group": "P2_1/m", "property": "electric field gradients and quadrupole couplings", "method": {"name": "r²SCAN", "program": "our DFT code", "known_error": "In our tests on 74 crystals, 83 quadrupole couplings of various elements lay typically 10% from the measured ones, and within 25% four times in five, though small ones can be far off."}, "notes": ["The gradients are for atoms at rest. Vzz is the tensor's principal value of largest size. A coupling is the size of eQVzz/h, for the isotope's tabulated quadrupole moment Q (Stone, IAEA, INDC(NDS)-0833, 2021). A site's number counts its element's sites in the structure's order.", "The gradient at Pd is what is left of large parts that cancel. In our repeats of gradients over 0.3 × 10²¹ V/m² that passed our other checks, our DFT code's and VASP's sizes differed by over a quarter at 3 of 36 sites of Pd and 12 of 55 of Pt."], "caution": "Some of these results are doubtful; see the notes after them.", "values": {"sites": {"Y1": {"Vzz_1e21_V_per_m2": 1.7, "asymmetry": 0.88}, "Y2": {"Vzz_1e21_V_per_m2": -1.51, "asymmetry": 0.21}, "Pd": {"Vzz_1e21_V_per_m2": -7.05, "asymmetry": 0.19, "Vzz_axis": "along b", "isotope": "105Pd", "quadrupole_coupling_size_MHz": 112, "highest_NQR_line_MHz": 33.5}, "Ag": {"Vzz_1e21_V_per_m2": -7.44, "asymmetry": 0.46}}}, "structure": {"cell": {"a": 5.667, "b": 4.669, "c": 7.543, "beta": 109.84}, "sites": [["Y", "2e", 0.2326, 0.25, 0.4285], ["Y", "2e", 0.2146, 0.25, 0.9331], ["Pd", "2e", 0.66, 0.25, 0.7923], ["Ag", "2e", 0.6701, 0.25, 0.2888]], "relaxed_in": "r²SCAN", "starting_structure": "a guess, made by putting other elements into a known structure and scaling its cell"}, "ground_state": {"method": "r²SCAN", "program": "our DFT code", "energy_above_hull_meV_per_atom": 7, "magnetic_order": "none"}, "notes_on_the_results": {"notes": ["By Löwdin's projections, Pd's d orbitals hold 9.34 electrons, and dxy + dx²−y² − (dxz + dyz)/2 − dz² is +0.01, with z along the axis of Vzz. These counts move charge from anions to cations, so they compare only between sites with like neighbours, and to about 0.03 electron. A positive imbalance makes Vzz more positive, but uneven p orbitals, which aren't counted, often outweigh it.", "At Y1, Y2 and Ag, a coarser mesh of k-points may change the gradient by up to a quarter, or by 0.04 × 10²¹ V/m² where it is small.", "Where the asymmetry is near 1, Vzz's sign and axis say little."]}, "run_times": {"this_property": ["Our DFT code, r²SCAN single point with electric field gradients, 2 runs (8 atoms): 24 s (972 k-points) and 45 s (2,112 k-points) on 16 vCPUs (Intel Xeon).", "Our DFT code, r²SCAN single point (8 atoms, 490 k-points): 17 s on 16 vCPUs (Intel Xeon).", "Together these used 23 vCPU-minutes."]}}